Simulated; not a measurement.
{"formula": "LaTaIr2Al", "space_group": "I-4m2", "property": "plasma frequency and Fermi velocity", "method": {"name": "r²SCAN", "program": "The DFT code and BoltzTraP2 26.3.1", "known_error": "In our tests on 28 metals, its plasma frequencies missed the measured ones by 13% in the median and were mostly too high, most of all in the magnets Fe and FeSn, at 1.7 and 2.6 times the measured."}, "notes": ["BoltzTraP2 interpolated the bands from 187 irreducible k-points. The sums over the Fermi surface are at 300 K, without spin–orbit coupling. The plasma frequency is Drude's, unscreened. All electrons are taken to have one mean free path λ, which isn't calculated. Correlations that make electrons heavier are left out."], "caution": "The crystal's structure or ground state is in some doubt; see the notes after the results.", "values": {"plasma_frequency_eV": 3.45, "rms_fermi_velocity_1e5_m_per_s": 2.68, "resistivity_times_mean_free_path_1e-16_ohm_m2": 12.1, "lowest_plasma_frequency_eV": 2.59, "highest_plasma_frequency_eV": 3.81, "resistivity_times_mean_free_path_along_best_axis_1e-16_ohm_m2": 10.2, "resistivity_times_mean_free_path_along_worst_axis_1e-16_ohm_m2": 19.1}, "structure": {"cell": {"a": 4.198, "c": 11.322}, "sites": [["La", "2a", 0, 0, 0], ["Ta", "2c", 0, 0.5, 0.25], ["Ir", "4e", 0, 0, 0.3828], ["Al", "2d", 0, 0.5, 0.75]], "relaxed_in": "r²SCAN", "starting_structure": "a calculated one from the Alexandria database"}, "ground_state": {"method": "r²SCAN", "program": "dft", "energy_above_hull_meV_per_atom": 13, "magnetic_order": "none"}, "notes_on_the_results": {"notes": ["The plasma frequency is 3.81 eV in the ab plane and 2.59 along c, with a root mean square of 3.45. On their own k-mesh, these sums have 1.27 states per eV and atom at the Fermi level.", "The resistivity times λ is 10.2 × 10⁻¹⁶ Ω m² in the ab plane and 19.1 along c, with a harmonic mean of 12.1.", "The remaining notes are on the crystal's structure and ground state.", "Spin–orbit coupling takes the ground state's density of states at the Fermi level from 1.20 to 0.93 per eV per atom. So large a change may come from a sharp peak, and is then unreliable."]}, "run_times": {"this_property": ["r²SCAN single point with band energies, 3 runs (5 atoms, 512 k-points): from 13 s (bands at 87 k-points) to 29 s (bands at 320 k-points) on 4 vCPUs (AMD EPYC), summing to 60 s.", "BoltzTraP2, band interpolation and Boltzmann transport, 2 runs (5 atoms, 4 bands): 3 s (87 irreducible k-points) and 3 s (187 irreducible k-points) on 4 vCPUs (AMD EPYC).", "Together these used 4.4 vCPU-minutes."]}}